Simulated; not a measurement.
{"formula": "NbCu2", "space_group": "P6/mmm", "property": "relaxed structure and formation energy", "method": {"name": "r²SCAN", "program": "dft", "known_error": "On alloys and other crystals with few anions or none in our tests, it missed measured formation enthalpies by 0.05 eV per atom and volumes by 1.5% on average. Its competing phases and elements may have used one too. Put on one zero, their energies agreed within 0.13 meV per atom in nine of ten, but about one magnetic run in fifty ended in another state."}, "notes": ["A learned potential took the relaxation's first steps, and DFT finished it. No distortion of lower symmetry was looked for, except any that an order of spins or orbitals brings, so the crystal may be unstable against one.", "The hull is built from a list of measured and predicted phases of these elements, in the same method. Most of those were relaxed by a learned potential and then loosely by DFT, which in a few left the potential's cell as it was.", "In our tests the cohesive energies of 22 transition metals missed by 0.4 eV per atom on average, and a compound carries its elements' errors in proportion.", "The states at the Fermi level are averaged over about 0.1 eV.", "The formation energy is relative to bcc Nb and fcc Cu.", "Our list of phases has no other structure of this formula, so none was compared."], "structure": {"cell": {"a": 4.261, "c": 2.576}, "sites": [["Nb", "1a", 0, 0, 0], ["Cu", "2d", "1/3", "2/3", 0.5]], "relaxed_in": "r²SCAN", "before_relaxation": {"source": "a calculated one, made by putting other elements into a structure from the Materials Project or the Crystallography Open Database and relaxing it with the learned potential PET-OMat", "space_group": "P6/mmm", "cell": {"a": 4.281, "c": 2.629}, "sites": [["Nb", "1a", 0, 0, 0], ["Cu", "2d", "1/3", "2/3", 0.5]]}}, "values": {"formation_energy_eV_per_atom": -0.02, "energy_above_hull_meV_per_atom": 0, "cohesive_energy_eV_per_atom": 4.76, "band_gap_eV": 0.0, "states_at_fermi_level_per_eV_per_atom": 0.25, "unenhanced_sommerfeld_coefficient_mJ_per_K2_per_mol_of_atoms": 0.6, "density_g_per_cm3": 9.02, "volume_Å3_per_atom": 13.5, "magnetic_order": "none", "dimensions_of_bonding": 3, "is_polar": false, "nearest_neighbours_Å": {"Cu–Cu": 2.46, "Nb–Nb": 2.58}, "neighbours": {"Nb": "2 Nb at 2.58 Å and 12 Cu at 2.78 Å", "Cu": "5 Cu (3 at 2.46 and 2 at 2.58 Å) and 6 Nb at 2.78 Å"}, "lowest_mixture_of_other_formulas": [{"formula": "Cu", "share_of_atoms": 0.667}, {"formula": "Nb", "share_of_atoms": 0.333}], "energy_above_that_mixture_meV_per_atom": -20}, "notes_on_the_results": {"notes": ["The relaxed crystal is itself among the listed phases, one built by analogy with a form of NbAu₂.", "No lower state came from starting with parallel spins. The first, coarse run had moments, which died in the relaxation."]}, "run_times": {"relaxation_and_ground_state": ["The learned potential PET-MAD, first guess at the structure, which DFT may not use (3 atoms): 10 s on 4 vCPUs (AMD EPYC).", "r²SCAN single point, 4 runs (3 atoms): from 5 s (243 k-points, spin-polarised) to 7 s (896 k-points, spin-polarised, light settings) on 4 vCPUs (AMD EPYC), summing to 23 s.", "r²SCAN relaxation, 2 runs (3 atoms, 1,134 k-points, spin-polarised, 5 steps): 12 to 15 s each on 4 vCPUs (AMD EPYC).", "r²SCAN relaxation (3 atoms, 6,656 k-points, 6 steps): 8 s on 16 vCPUs (AMD EPYC).", "r²SCAN single point with band energies (3 atoms, 1,215 k-points, bands at 408 k-points): 8 s on 4 vCPUs (AMD EPYC).", "Together these used 6.7 vCPU-minutes."]}}